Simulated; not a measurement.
{"property": "how strain changes a hop's barrier", "host": "anatase TiO2", "formula": "TiO2", "defect": "an interstitial Br", "symbol": "Br_i", "method": "Plane-wave PAW DFT, in a supercell of 162 sites with one k-point away from Γ, Gaussian smearing of 0.01 eV and no symmetry, at 0 K and without vibrations, dispersion or spin–orbit coupling. The starts are the lowest form and the highest saddle of the lowest path for long-range travel that a search with elastic bands had found in r²SCAN, without strain and with an older build. r²SCAN relaxed the atoms to 0.005 eV/Å without strain, and to 0.01 at each strain of the series. The saddle, to twice those forces, came from a minimum-mode search that tested its curvature and order once but not its ends, and was mostly followed by relaxations across that mode and our own Newton steps along it. HSE06 and PBEsol each moved the atoms again, without strain. Each method has its own lattice and elastic constants, and its cutoff's middle is 570 eV in r²SCAN, 510 eV in HSE06 and 510 eV in PBEsol. Each relaxed cell was searched for lower electronic states. A strained one starts from the unstrained structure and magnetic order, so another form may come lower under strain. Dipoles come from the stress less the perfect supercell's, averaged over the defect's own symmetry. Charged formation energies have Kumagai and Oba's correction, with r²SCAN's static permittivity and its slope in the strain. Their dipoles take the band edge's own slope, in place of the program's estimated offset. A barrier is a plain difference of energies.", "known_error": "This kind missed its check against measurements. The main methods missed five measured migration volumes, all small, by 93% of their mean size on average. Only one was in a host with a gap, germanium, where r²SCAN has the right sign but over twice the size. No saddle's anisotropy was checked. A migration volume can depend on the supercell's size, mostly in oxides and Ge. In r²SCAN a larger supercell changed 13 of 77 migration volumes by over 10% and 0.5 Å³, with a median of 19% among those. Ten of them were among the 32 in oxides, and two among the five in Ge.", "definitions": "Strain and stress are positive in tension. The conventional cell's a lies along x and its b in the plane of x and y, and tensors are listed as xx, yy, zz, yz, xz and xy. The elastic dipole is minus the formation energy's slope in the strain, with the atoms' chemical potentials fixed. The relaxation volume is that energy's slope in the pressure, where 1 Å³ is 6.24 meV/GPa. It's the crystal's change of volume at a fixed number of sites. An atom's listed neighbours are only its nearest, and may leave out bonds that are over about a tenth longer. A charged defect's values depend on where its electrons go, and have the Fermi level tied to the valence band's top unless they name the conduction band. Where a strain splits either edge, dipoles and slopes take its mean. The barrier is the saddle's energy over the lowest form's, which needn't lie beside it, and leaves out the defect's formation. The migration dipole is the saddle's less the mean over the lowest form's orientations, and a positive migration volume means that pressure raises the barrier. Under biaxial strain the crystal is a film on the named plane with a free face, and under uniaxial stress a bar along the named direction with free sides, both by linear elasticity. Slopes are for the printed orientation under each equivalent plane or direction. The series takes at each sign the one that lowers the energy most, as if the defect could turn, and does so for the form and the saddle separately, so it gives the easiest copy of this hop, which needn't be enough for long-range travel. The barrier's slopes hold only while a strain splits the lowest form's orientations by less than kT.", "notes": ["This host's static permittivity grows quickly under tension, and its inverse is extrapolated linearly, so charged states' values there are less sure.", "In its lowest form the added Br has taken a site of O, and the lattice nearby has made room for the O that it ousted.", "This charge needn't be the stable one at a given Fermi level.", "Without strain, one such path runs only within one plane, or any equivalent one, and the search found none as low that spreads further.", "The series has no value for the saddle at a biaxial strain of -2% and a biaxial strain of -1%, since the search left this saddle."], "host_crystal": {"space_group": "I4_1/amd", "a_b_c_Å": {"r²SCAN": [3.777, 3.777, 9.581], "HSE06": [3.759, 3.759, 9.586], "PBEsol": [3.77, 3.77, 9.553]}, "volume_per_atom_Å3": {"r²SCAN": 11.39, "HSE06": 11.29, "PBEsol": 11.31}, "bulk_modulus_GPa": {"r²SCAN": 189, "HSE06": 201, "PBEsol": 181}, "elastic_constants_in_r²SCAN_GPa": {"C11": 363, "C12": 159, "C13": 152, "C33": 209, "C44": 51, "C66": 65}, "band_gap_eV": {"r²SCAN": 2.52, "HSE06": 3.71, "PBEsol": 2.1}, "gap_under_pressure_meV_per_GPa": {"r²SCAN": -3.4, "HSE06": -1.3, "PBEsol": -7.5}}, "lowest_form": {"charge": -1, "net_spin_μB": 0, "structure_in_r²SCAN": {"point_group_within_0.1_Å": "1", "in_words": "One Br has 3 Ti at 2.48 to 2.54 Å and 4 O at 2.76 to 2.87 Å, and lies 0.38 Å from a site of O, which in the perfect crystal has 3 neighbours at a mean 1.95 Å. One O lies between the sites, with 1 Ti at 1.79 Å and 2 Ti at 1.99 to 2.01 Å. One O has 1 Ti at 1.81 Å, 1 Ti at 1.98 Å and 1 Ti at 2.32 Å, and lies 0.64 Å from a site of O, which in the perfect crystal has 3 neighbours at a mean 1.95 Å. A site of Ti, which in the perfect crystal has 6 neighbours at a mean 1.95 Å, is empty, with 1 Br at 1.64 Å, 3 O at 2.00 to 2.07 Å, 1 O at 2.39 Å and 1 O at 2.57 Å from its middle. In all, the count of empty sites is 1, and that of guests and atoms off their own sites 4. The host's other largest moves are O by 0.59 Å, O by 0.52 Å, O by 0.41 Å and O by 0.41 Å.", "nearest_atoms_Å": ["Br -0.19 2.81 0.94", "Ti 0.01 0.40 0.16", "O 0.42 -1.20 -0.54", "O -0.17 -3.21 -1.35", "Ti -1.89 -2.71 -1.67", "O -0.42 -0.69 1.58", "O 1.82 0.96 0.19", "O -0.06 1.12 -1.60", "Ti 1.64 -2.43 -1.52", "Ti -0.11 -2.53 0.86", "O -1.95 0.85 0.13", "Ti -0.07 5.28 0.71", "Ti -0.09 3.09 3.45", "O -0.09 1.26 3.35", "O -0.06 5.01 2.65"]}, "Bader_charges_and_volumes_in_r²SCAN": "Br -0.56 e and 25.2 Å³; O -1.09 e and 10.6 Å³; O -1.10 e and 12.4 Å³; the perfect host's O -1.19 e and 13.6 Å³; the perfect host's Ti +2.37 e and 6.9 Å³", "elastic_dipole_eV": {"r²SCAN": [12.2, 27.8, 26.9, -0.9, 1.2, 2.5], "HSE06": [13.8, 29.8, 28.9, -0.9, 1.4, 2.5], "PBEsol": [11.2, 24.8, 23.3, -0.8, 1.3, 2.5]}, "relaxation_volume_Å3": {"r²SCAN": 20.7, "HSE06": 20.9, "PBEsol": 19.2}, "relaxation_volume_with_the_Fermi_level_at_the_conduction_band_Å3": {"r²SCAN": 21.3, "HSE06": 21.1, "PBEsol": 20.4}}, "saddle": {"charge": -1, "net_spin_μB": 0, "structure_in_r²SCAN": {"point_group_within_0.1_Å": "1", "in_words": "One Br has 3 Ti at 2.43 to 2.54 Å and 5 O at 2.60 to 2.88 Å, and lies 0.82 Å from a site of O, which in the perfect crystal has 3 neighbours at a mean 1.95 Å. One O lies between the sites, with 1 Ti at 1.80 Å and 1 Ti at 1.98 Å. One O has 1 Ti at 1.84 Å, 1 Ti at 2.04 Å and 1 Ti at 2.22 Å, and lies 0.77 Å from a site of O, which in the perfect crystal has 3 neighbours at a mean 1.95 Å. The host's other largest moves are Ti by 0.57 Å, O by 0.44 Å, O by 0.36 Å and O by 0.35 Å.", "nearest_atoms_Å": ["Br -1.68 1.42 0.46", "O 0.70 -1.80 -0.50", "O 0.98 0.38 0.04", "Ti -0.65 -0.84 0.21", "Ti 2.64 -0.34 0.38", "Ti 0.96 -0.53 -1.99", "Ti -0.84 3.69 0.29", "O -1.19 -2.47 0.96", "Ti -0.86 1.42 2.87", "O -2.88 -0.80 -0.14", "O -2.87 3.73 -0.09", "O -0.74 -0.43 2.31", "O -0.85 3.39 2.26"]}, "Bader_charges_and_volumes_in_r²SCAN": "Br -0.49 e and 21.7 Å³; O -1.05 e and 11.4 Å³; O -1.11 e and 12.4 Å³", "elastic_dipole_eV": {"r²SCAN": [12.7, 24.1, 18.2, -0.7, 3.5, 1.8], "HSE06": [14.0, 25.9, 19.0, -0.4, 3.5, 1.9], "PBEsol": [11.1, 20.9, 15.3, -1.0, 3.4, 1.6]}, "relaxation_volume_Å3": {"r²SCAN": 15.4, "HSE06": 15.4, "PBEsol": 13.8}, "relaxation_volume_with_the_Fermi_level_at_the_conduction_band_Å3": {"r²SCAN": 16.0, "HSE06": 15.7, "PBEsol": 15.0}}, "hop": {"largest_moves_between_its_ends": "O by (0.9, 0.6, 1.0) Å, O by (-0.8, 0.0, 0.3) Å and O by (0.0, 0.8, -0.1) Å", "barrier_eV": {"r²SCAN": 0.85, "HSE06": 0.87, "PBEsol": 0.75}, "migration_dipole_eV": {"r²SCAN": [-7.2, 4.1, -8.7, -0.7, 3.5, 1.8], "HSE06": [-7.8, 4.1, -9.9, -0.4, 3.5, 1.9], "PBEsol": [-6.8, 3.0, -7.9, -1.0, 3.4, 1.6]}, "migration_volume_Å3": {"r²SCAN": -5.3, "HSE06": -5.4, "PBEsol": -5.4}, "slopes_of_the_barrier": {"meV_per_%_of_biaxial_strain": {"(0 0 1)": {"r²SCAN": -95, "HSE06": -101, "PBEsol": -83}}, "meV_per_%_of_strain_under_uniaxial_stress": {"[1 0 0]": {"r²SCAN": 29, "HSE06": 32, "PBEsol": 23}, "[0 1 0]": {"r²SCAN": -106, "HSE06": -112, "PBEsol": -92}}}, "classical_rates_with_an_assumed_prefactor_of_1e13_per_s": {"at_400_°C": {"log10_of_hops_per_s": {"r²SCAN": 6.6, "HSE06": 6.5, "PBEsol": 7.4}, "factor_at_1_GPa_of_pressure": {"r²SCAN": 1.8, "HSE06": 1.8, "PBEsol": 1.8}, "range_of_the_methods_in_decades": 0.9}}}, "agreement_of_the_methods": "Each of the defect's volumes and slopes has 3 methods. Of the 8 that aren't close to zero, they agree on every sign, and their range is a median 9% of the largest size.", "series_in_r²SCAN": {"hydrostatic_pressure": {"volume_change_%": [-1.5, 0.0, 1.5], "pressure_GPa": [2.9, 0.0, -2.78], "lowest_form": {"mean_distance_from_Br_to_its_3_nearest_Ti_Å": [2.5, 2.513, 2.528]}, "saddle": {"mean_distance_from_Br_to_its_3_nearest_Ti_Å": [2.479, 2.49, 2.502]}, "barrier_eV": [0.759, 0.85, 0.948]}, "biaxial_strain_on_(0 0 1)": {"strain_%": [-2.0, -1.0, 0.0, 1.0, 2.0], "stress_GPa": [-5.89, -2.97, 0.0, 3.04, 6.17], "volume_change_per_unit_strain": 0.54, "lowest_form": {"mean_distance_from_Br_to_its_3_nearest_Ti_Å": [2.506, 2.508, 2.513, 2.52, 2.529]}, "saddle": {"mean_distance_from_Br_to_its_3_nearest_Ti_Å": [null, null, 2.49, 2.493, 2.498]}, "barrier_eV": [null, null, 0.85, 0.756, 0.663]}, "uniaxial_stress_along_[1 0 0]_unless_another_is_named": {"strain_%": [-1.0, 0.0, 1.0], "stress_GPa": [-2.46, 0.0, 2.42], "volume_change_per_unit_strain": 0.22, "lowest_form": {"direction": ["[1 0 0]", null, "[0 1 0]"], "mean_distance_from_Br_to_its_3_nearest_Ti_Å": [2.521, 2.513, 2.526]}, "saddle": {"direction": ["[1 0 0]", null, "[0 1 0]"], "mean_distance_from_Br_to_its_3_nearest_Ti_Å": [2.49, 2.49, 2.491]}, "barrier_eV": [0.91, 0.85, 0.834]}}, "run_times": ["r²SCAN relaxation and search for lower states of the perfect supercell, in the DFT code (162 atoms): 199 s on 8 vCPUs (AMD EPYC).", "r²SCAN relaxation and search for lower states, in the DFT code (163 atoms): 397 s on 8 vCPUs (AMD EPYC 9755).", "r²SCAN relaxations and searches for lower states under strain of the perfect supercell, in the DFT code, 4 runs (162 atoms): 384 to 749 s each on 8 vCPUs (AMD EPYC).", "r²SCAN relaxations and searches for lower states under strain, in the DFT code (163 atoms): 3,179 s on 8 vCPUs (AMD EPYC 9755).", "r²SCAN saddle search and search for lower states, in the DFT code (163 atoms): 1,842 s on 8 vCPUs (AMD EPYC 9755).", "r²SCAN saddle searches and searches for lower states under strain, in the DFT code (163 atoms): 4,955 s on 8 vCPUs (AMD EPYC 9755).", "HSE06 relaxation and search for lower states of the perfect supercell, in the DFT code (162 atoms): 39 s on one H200.", "HSE06 relaxation and search for lower states, in the DFT code (163 atoms): 40 s on one H100.", "HSE06 saddle search and search for lower states, in the DFT code (163 atoms): 43 s on one H100.", "PBEsol relaxation and search for lower states of the perfect supercell, in the DFT code (162 atoms): 100 s on 8 vCPUs (AMD EPYC).", "PBEsol relaxation and search for lower states, in the DFT code (163 atoms): 199 s on 8 vCPUs (Intel Xeon 6975P-C).", "PBEsol saddle search and search for lower states, in the DFT code (163 atoms): 450 s on 8 vCPUs (Intel Xeon Platinum 8259CL)."]}